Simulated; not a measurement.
{"formula": "CuRuF5", "space_group": "Imm2", "property": "magnetic ordering temperature, exchange couplings and magnons", "method": {"name": "r²SCAN linear response, with a classical Monte Carlo", "program": "The DFT code and UppASD 6.0.2", "known_error": "Our tests had too few crystals with such spins to give its error, but a weak ferromagnet's temperature can be over ten times too high."}, "notes": ["These values belong to the calculated collinear order, which may well not be the real one, and another order would have others.", "The spins are turned slightly, with all the electrons free to relax, and the energy is mapped on E = −Σ J e·e over pairs of unit vectors, so a positive J favours parallel spins.", "The response is on a k-mesh of 1,215 points, with 82 empty bands and a smearing of 0.1 eV.", "The Curie–Weiss temperature is much rougher than an ordering temperature, and can have the wrong sign where couplings compete.", "The remaining notes are on the crystal's structure and ground state.", "Without a U, r²SCAN can turn an insulating oxide or halide with moments into a metal.", "r²SCAN can give a metal moments that are too large, or that the real one lacks, and can choose the wrong order."], "caution": "Some of these results are doubtful; see the notes after them.", "values": {"curie_temperature_K": null}, "structure": {"cell": {"a": 6.435, "b": 7.603, "c": 3.934}, "sites": [["Cu", "2a", 0, 0, 0], ["Ru", "2b", 0, 0.5, 0.0635], ["F", "2b", 0, 0.5, 0.5636], ["F", "4c", 0.199, 0, 0.5611], ["F", "4d", 0, 0.2446, 0.0835]], "relaxed_in": "r²SCAN", "starting_structure": "a calculated one from the Alexandria database"}, "ground_state": {"method": "r²SCAN", "program": "dft", "energy_above_hull_meV_per_atom": 90, "magnetic_order": "ferromagnetic"}, "notes_on_the_results": {"notes": ["This response gave KCuF₃ over four times its measured temperature, so for a fluoride with spins on Cu none of the figures below is given as a value.", "An oxide or a halide without a gap is often a false metal, whose couplings can be far from the real crystal's.", "In this calculation it is a metal. Its spins are Cu 0.53 and Ru 1.46 μB, with what they induce around them.", "The chief couplings in meV, each with the first atom's number of such neighbours: Cu–Ru +6.6 (2 at 3.65 Å), +9.4 (2 at 3.81 Å), +2.9 (2 at 3.91 Å); Cu–Cu −0.01 (2 at 3.93 Å), +3.7 (2 at 7.60 Å); Ru–Ru +17.4 (2 at 3.93 Å), −0.22 (8 at 5.35 Å). They are chosen by strength, number and nearness, and the strongest left out is Ru–Ru +1.7 (2 at 7.87 Å).", "All of one atom's couplings add up to: Cu +43.1, Ru +69.7 meV. The model fades them out between 7 and 14 Å, and each sum is of the faded ones, though the chief couplings are given whole.", "In the model this order is stable against every small turn, so no spiral, canting or other order lies lower.", "In a classical Monte Carlo (UppASD) it orders at 158 K, against 228 K in mean field. Pairs with the small moments of Cu carry 68% of the couplings. Such moments change their size as they turn, which the model leaves out, so the temperatures are rough. The Curie–Weiss temperature is +208 K.", "Magnons, by UppASD's linear spin-wave theory without anisotropy: their band is 202 meV wide, and the stiffness D of ħω = Dq² is 288 meV Å², the geometric mean of three principal values that run from 190 to 380. That is an exchange stiffness A of 2.4 pJ/m. The higher magnons would be broadened by the electrons' spin flips.", "The remaining notes are on the crystal's structure and ground state.", "The ground state leaves out spin–orbit coupling, which is strong on Ru, and can change or remove the moments, and with them the order and any gap."]}, "run_times": {"this_property": ["r²SCAN single point (7 atoms, 192 k-points, spin-polarised, light settings): 11 s on 4 vCPUs (AMD EPYC).", "r²SCAN single point with exchange couplings (7 atoms, 1,215 k-points, spin-polarised): 15 min on 16 vCPUs (AMD EPYC).", "UppASD, classical Heisenberg Monte Carlo temperature scan with the model's ground state and spin waves (2 spins and 246 couplings per cell, supercells of some thousands of spins): 31 s on 16 vCPUs (AMD EPYC).", "Together these used 4.1 vCPU-hours."]}}